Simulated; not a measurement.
{"formula": "CoAs3", "space_group": "Im-3", "property": "electric field gradients and quadrupole couplings", "method": {"name": "r²SCAN", "program": "dft", "known_error": "In our tests on 74 crystals, 83 quadrupole couplings of various elements lay typically 10% from the measured ones, and within 25% four times in five, though small ones can be far off."}, "notes": ["The gradients are for atoms at rest. Vzz is the tensor's principal value of largest size. A coupling is the size of eQVzz/h, for the isotope's tabulated quadrupole moment Q (Stone, IAEA, INDC(NDS)-0833, 2021)."], "caution": "The crystal's structure or ground state is in some doubt; see the notes after the results.", "values": {"sites": {"Co": {"Vzz_1e21_V_per_m2": -2.25, "asymmetry": 0.0, "isotope": "59Co", "quadrupole_coupling_size_MHz": 22.9, "highest_NQR_line_MHz": 4.9}, "As": {"Vzz_1e21_V_per_m2": -13.9, "asymmetry": 0.66, "Vzz_axis": "along ⟨100⟩", "isotope": "75As", "quadrupole_coupling_size_MHz": 105, "highest_NQR_line_MHz": 56.0}}}, "structure": {"cell": {"a": 8.2}, "sites": [["Co", "8c", 0.25, 0.25, 0.25], ["As", "24g", 0, 0.1507, 0.3417]], "relaxed_in": "r²SCAN", "starting_structure": "a measured one from the Crystallography Open Database"}, "ground_state": {"method": "r²SCAN", "program": "dft", "energy_above_hull_meV_per_atom": 0, "magnetic_order": "none"}, "notes_on_the_results": {"notes": ["By Löwdin's projections, As's p orbital along the axis of Vzz holds 1.26 electrons, and the two across it 1.06 each on average. These counts move charge from anions to cations, so they compare only between sites with like neighbours, and to about 0.03 electron. In our tests such counts followed large changes of a gradient, but not always those of about 10%.", "The remaining notes are on the crystal's structure and ground state.", "In r²SCAN, a gap as narrow as this crystal's is often half the real one, or less."]}, "run_times": {"this_property": ["r²SCAN single point with electric field gradients (16 atoms, 6×6×6 k-mesh): 23 s on 4 vCPUs (Intel Xeon).", "r²SCAN single point (16 atoms, 6×6×6 k-mesh): 36 s on 4 vCPUs (Intel Xeon).", "Together these used 3.9 vCPU-minutes."]}}